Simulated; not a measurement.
{"formula": "Y2CrTiO6", "space_group": "P2_1/c", "property": "orbital make-up of the electronic states", "method": {"name": "r²SCAN+U (U = 1 eV on Cr and 1.4 eV on Ti), with Löwdin's projections of the states", "program": "our DFT code", "known_error": "In our tests on eleven compounds of Cr to Ni, VASP's U, which acts on other orbitals than our DFT code's, gave the d states 1 to 9 points more of the valence edge, in one made the lowest empty state another band's, and moved the d states' centre up by up to 0.4 eV and the anion's p down by up to 0.6 in the five where those were compared, while another choice of orbitals often changes a share by 10 to 60% of itself."}, "notes": ["Our DFT code projects the states on free atoms' orbitals, made orthogonal by Löwdin's method, and our own script averages over energy, so counts and shares are approximate.", "A shell's centre is the mean energy of the middle 80% of its filled states, over all its element's atoms, and its marks are the means around their 10% and 90% points. Its count includes its share of the bonds, so a formally empty shell has one too.", "What a shell has below the lowest energy that is counted, as in the 2s bands of N, O and F, is left out, so its count can be short.", "Energies are from the valence-band top, and states are counted down to −12 eV. A shell may have gaps between its marks, so its centre is a mean and needn't be a level. Weight in a distant band can pull a mark far out, and the centre too.", "The U lowers the filled states of the shell that it acts on and raises the empty ones, so these figures depend on its size.", "The shares of the highest filled and the lowest empty state are means over any states that are degenerate with them. Those within 0.3 eV can differ, since a flatter band nearby can outweigh that state.", "The rest of the states lies in shells that aren't named, such as most elements' outer s, or in no orbital, as between the atoms. Most metals' empty p shells aren't projected on, so their neighbours' counts and shares take in part of that weight.", "The d shell of Y is wide enough to take in part of the neighbours' states, so its weight in the filled states can be too high.", "The remaining notes are on the crystal's structure and ground state.", "In our tests on oxides, the gap in r²SCAN with a U missed measured ones by 0.5 eV on average, and was about as often too wide as too narrow.", "r²SCAN+U can choose the wrong magnetic order, or give one to a crystal that really has none."], "caution": "The crystal's structure or ground state is in some doubt; see the notes after the results.", "structure": {"cell": {"a": 5.281, "b": 5.66, "c": 9.269, "beta": 125.48}, "sites": [["Y", "4e", 0.2284, 0.0712, 0.7504], ["Cr", "2a", 0, 0, 0], ["Ti", "2d", 0.5, 0, 0.5], ["O", "4e", 0.1292, 0.1996, 0.4439], ["O", "4e", 0.248, 0.6893, 0.4433], ["O", "4e", 0.365, 0.0411, 0.2502]], "relaxed_in": "r²SCAN+U (U = 1 eV on Cr and 1.4 eV on Ti)", "starting_structure": "a calculated one from the Open Quantum Materials Database"}, "values": {"filled_shells": {"Y 4d": {"electrons_per_atom": 1.2, "centre_eV": -5.46, "lower_mark_eV": -6.9, "upper_mark_eV": -3.6}, "Cr 3d": {"electrons_per_atom": 4.1, "centre_eV": -3.96, "lower_mark_eV": -6.7, "upper_mark_eV": -2.0}, "Ti 3d": {"electrons_per_atom": 2.1, "centre_eV": -3.66, "lower_mark_eV": -6.6, "upper_mark_eV": -0.1}, "O 2p": {"electrons_per_atom": 5.0, "centre_eV": -4.96, "lower_mark_eV": -6.7, "upper_mark_eV": -3.4}}, "shares_within_0.3_eV_of_the_valence_band_top_percent": {"Ti 3d": 74, "O 2p": 17, "Y 4d": 4, "Cr 3d": 3, "the rest": 2}, "shares_within_0.3_eV_of_the_conduction_band_bottom_percent": {"Ti 3d": 47, "Cr 3d": 36, "O 2p": 8, "Y 4d": 4, "the rest": 5}, "shares_of_the_highest_filled_state_percent": {"Ti 3d": 75, "O 2p": 20, "Y 4d": 3, "the rest": 2}, "shares_of_the_lowest_empty_state_percent": {"Ti 3d": 51, "Cr 3d": 37, "O 2p": 4, "Y 4d": 4, "the rest": 4}}, "ground_state": {"method": "r²SCAN+U", "program": "our DFT code", "energy_above_hull_meV_per_atom": 24, "magnetic_order": "antiferromagnetic"}, "notes_on_the_results": {"notes": ["The remaining notes are on the crystal's structure and ground state.", "The lowest calculated mixture of competing phases rests on the fitted energy of Cr, with which that metal's compounds are usually off by 0.1 eV for each of its atoms, and seldom by over 0.3. Alloys and other metal-rich compounds of Cr are left out in r²SCAN+U, and one of them might lower the mixture.", "The electrons with a U may settle in several states, and this is the lowest that a search found in this cell."]}, "run_times": {"this_property": ["Our DFT code, r²SCAN+U single point with density of states (20 atoms, 100 k-points, 880-point k-mesh for the density of states, spin-polarised): 2.3 min on 16 vCPUs (AMD EPYC)."]}}